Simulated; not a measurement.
{"formula": "HfNb3Co8", "space_group": "R3m", "property": "electric field gradients and quadrupole couplings", "method": {"name": "r²SCAN", "program": "dft", "known_error": "In our tests on 74 crystals, none a known magnet or with a U, 83 quadrupole couplings lay typically 10% from the measured ones, but small ones can be far off, and in four salts with nearly degenerate d orbitals Fe's Mössbauer splittings were mostly 1.6 to 3 times too large."}, "notes": ["The gradients are for atoms at rest. Vzz is the tensor's principal value of largest size. A coupling is the size of eQVzz/h, for the isotope's tabulated quadrupole moment Q (Stone, IAEA, INDC(NDS)-0833, 2021). A site's number counts its element's sites in the structure's order.", "Spin–orbit coupling is left out, which can move the gradients at and beside Hf. In our tests it moved some heavy elements' by next to nothing, and Bi's in Bi₂Se₃ by over half.", "The gradients are those of the magnetic state, whose order, uneven filling of the orbitals or slight distortion can give a site a gradient or an asymmetry that the structure's symmetry forbids. Where it makes a site's atoms differ, the largest is given. An NQR line leaves out the hyperfine field of that order, which would split it.", "The remaining notes are on the crystal's structure and ground state.", "r²SCAN puts the magnetic metals Cr, Fe and Co too low in energy beside many of their compounds, so one that has been made can seem unstable, most of all where that element is among its competing phases.", "r²SCAN can give a metal moments that are too large, or that the real one lacks, and can choose the wrong order."], "caution": "Some of these results are doubtful; see the notes after them.", "structure": {"cell": {"a": 4.812, "c": 23.603}, "sites": [["Hf", "3a", 0, 0, 0], ["Nb", "3a", 0, 0, 0.1267], ["Nb", "3a", 0, 0, 0.4977], ["Nb", "3a", 0, 0, 0.6181], ["Co", "3a", 0, 0, 0.3116], ["Co", "3a", 0, 0, 0.8111], ["Co", "9b", 0.167, 0.833, 0.8949], ["Co", "9b", 0.1668, 0.8332, 0.3944]], "relaxed_in": "r²SCAN", "starting_structure": "a calculated one, made by putting other elements into a structure from the Materials Project or the Crystallography Open Database and relaxing it with the learned potential PET-OMat"}, "values": {"sites": {"Hf": {"Vzz_1e21_V_per_m2": 0.16, "asymmetry": 0.0, "isotope": "177Hf", "quadrupole_coupling_size_MHz": 13.2, "highest_NQR_line_MHz": 2.83}, "Nb1": {"Vzz_1e21_V_per_m2": 2.75, "asymmetry": 0.0, "Vzz_axis": "along c (towards a neighbouring Hf)", "isotope": "93Nb", "quadrupole_coupling_size_MHz": 21.3, "highest_NQR_line_MHz": 3.55}, "Nb2": {"Vzz_1e21_V_per_m2": -0.02}, "Nb3": {"Vzz_1e21_V_per_m2": -2.45, "asymmetry": 0.0, "Vzz_axis": "along c (towards a neighbouring Nb)", "isotope": "93Nb", "quadrupole_coupling_size_MHz": 18.9, "highest_NQR_line_MHz": 3.15}, "Co1": {"Vzz_1e21_V_per_m2": -4.84, "asymmetry": 0.0, "isotope": "59Co", "quadrupole_coupling_size_MHz": 49.2, "highest_NQR_line_MHz": 10.5}, "Co2": {"Vzz_1e21_V_per_m2": -3.49, "asymmetry": 0.0, "isotope": "59Co", "quadrupole_coupling_size_MHz": 35.5, "highest_NQR_line_MHz": 7.6}, "Co3": {"Vzz_1e21_V_per_m2": -3.57, "asymmetry": 0.28, "isotope": "59Co", "quadrupole_coupling_size_MHz": 36.3, "highest_NQR_line_MHz": 7.71}, "Co4": {"Vzz_1e21_V_per_m2": -4.49, "asymmetry": 0.09, "isotope": "59Co", "quadrupole_coupling_size_MHz": 45.6, "highest_NQR_line_MHz": 9.75}}}, "ground_state": {"method": "r²SCAN", "program": "dft", "energy_above_hull_meV_per_atom": 42, "magnetic_order": "ferromagnetic"}, "notes_on_the_results": {"notes": ["At Nb2, a coarser mesh of k-points changes the gradient by 90%.", "By Löwdin's projections, Nb1's d orbitals hold 4.46 electrons, and dxy + dx²−y² − (dxz + dyz)/2 − dz² is +0.07, with z along the axis of Vzz; Nb2's d orbitals hold 4.46 electrons, and dxy + dx²−y² − (dxz + dyz)/2 − dz² is −0.02, with z along the axis of Vzz; Nb3's d orbitals hold 4.47 electrons, and dxy + dx²−y² − (dxz + dyz)/2 − dz² is −0.12, with z along the axis of Vzz. These counts move charge from anions to cations, so they compare only between sites with like neighbours, and to about 0.03 electron. A positive imbalance makes Vzz more positive, but uneven p orbitals, which aren't counted, often outweigh it.", "At Hf, Co1, Co2, Co3 and Co4, a coarser mesh of k-points may change the gradient by up to a quarter, or by 0.04 × 10²¹ V/m² where it is small.", "At Nb2 the asymmetry comes out as 0.00, with Vzz along c (towards a neighbouring Nb), and 93Nb's coupling and highest NQR line as 0.127 and 0.021 MHz. Only Vzz is given as a value, and it shows only that the gradient is near zero, since in a metal so small a one may be mostly the k-mesh's noise."]}, "run_times": {"this_property": ["r²SCAN single point with electric field gradients, 2 runs (12 atoms, spin-polarised): 59 s (500 k-points) and 1.8 min (1,323 k-points) on 16 vCPUs (AMD EPYC).", "r²SCAN single point (12 atoms, 784 k-points, spin-polarised): 86 s on 16 vCPUs (AMD EPYC).", "Together these used 67 vCPU-minutes."]}}